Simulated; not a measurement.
{"formula": "Hg5O4Cl2", "space_group": "Ibam", "property": "relaxed structure and formation energy", "method": {"name": "r²SCAN", "program": "dft", "known_error": "On oxides and halides in our tests, it missed measured formation enthalpies by 0.07 eV per atom and volumes by 1% on average. Its competing phases and elements may have used any of our builds. Put on one zero, their energies agreed within 0.13 meV per atom in nine of ten, but about one magnetic run in fifty ended in another state."}, "notes": ["A learned potential took the relaxation's first steps, and DFT finished it. No distortion of lower symmetry was looked for, except any that an order of spins or orbitals brings, so the crystal may be unstable against one.", "The values with spin–orbit coupling rest on a further run, with no atom moved. All the others leave it out.", "The hull is built from a list of measured and predicted phases of these elements, in the same method. Most of those were relaxed by a learned potential and then loosely by DFT, which in a few left the potential's cell as it was.", "A label such as Hg1 counts that element's sites, in the structure's order.", "The formation energy is relative to solid Hg, O₂ molecules and Cl₂ molecules.", "Our list of phases has no other structure of this formula, so none was compared."], "caution": "Some of these results are doubtful; see the notes after them.", "values": {"formation_energy_eV_per_atom": -0.529, "energy_above_hull_meV_per_atom": 0, "cohesive_energy_eV_per_atom": 2.01, "band_gap_eV": 0.59, "gap_is_direct": false, "least_direct_gap_eV": 0.71, "density_g_per_cm3": 8.93, "volume_Å3_per_atom": 19.23, "magnetic_order": "none", "formation_energy_with_spin_orbit_eV_per_atom": -0.527, "band_gap_with_spin_orbit_eV": 0.57, "least_direct_gap_with_spin_orbit_eV": 0.68, "dimensions_of_bonding": 3, "is_polar": false, "nearest_neighbours_Å": {"Hg–O": 2.04, "Hg–Cl": 2.95}, "neighbours": {"Hg1": "4 O at 2.28 Å [HgO₄, with angles of 82, 115 and 136°]", "Hg2": "4 O (2 at 2.04 and 2 at 2.77 Å, the nearest two 173° apart) and 2 Cl at 3.30 Å", "Hg3": "2 O at 2.06 Å (175° apart) and 4 Cl at 2.95 to 3.21 Å", "O": "4 Hg (3 at 2.04 to 2.28 and 1 at 2.77 Å)", "Cl": "6 Hg at 2.95 to 3.30 Å"}, "shortest_distances_of_other_pairs_Å": {"Hg–Hg": 3.41}, "lowest_mixture_of_other_formulas": [{"formula": "Hg3O2Cl2", "space_group": "P2_1/c", "share_of_atoms": 0.636, "formation_energy_eV_per_atom": -0.589, "structure_is_from": "the Materials Project"}, {"formula": "HgO", "space_group": "Pnma", "share_of_atoms": 0.364, "formation_energy_eV_per_atom": -0.403, "structure_is_from": "the Materials Project"}], "energy_above_that_mixture_meV_per_atom": -8}, "measured": ["Measured at an unlisted temperature: a = 6.105 Å, b = 11.619 Å and c = 11.710 Å (American Mineralogist 79, 1199, 1994; COD 9001640). The relaxed volume is 1.8% larger. In the measured cell, the relaxed fractional coordinates put every atom within 0.06 Å of its measured place.", "Measured: density 9.26 g/cm³ (pinchite, X-ray density).", "Measured: density 9.5 g/cm³ (pinchite, natural mineral specimen, specific gravity).", "Measured: volume 18.88 Å³/atom (diffraction).", "Measured: volume 18.49 Å³/atom (diffraction)."], "structure": {"cell": {"a": 6.153, "b": 11.782, "c": 11.668}, "sites": [["Hg", "4a", 0, 0, 0.25], ["Hg", "8g", 0, 0.3431, 0.25], ["Hg", "8j", 0.2135, 0.1418, 0], ["O", "16k", 0.2003, 0.1458, 0.1767], ["Cl", "8j", 0.2307, 0.3933, 0]], "relaxed_in": "r²SCAN", "before_relaxation": {"source": "a measured one from the Crystallography Open Database", "space_group": "Ibam", "cell": {"a": 6.105, "b": 11.619, "c": 11.71}, "sites": [["Hg", "4a", 0, 0, 0.25], ["Hg", "8g", 0, 0.3382, 0.25], ["Hg", "8j", 0.2145, 0.1405, 0], ["O", "16k", 0.199, 0.144, 0.1754], ["Cl", "8j", 0.225, 0.3918, 0]]}}, "notes_on_the_results": {"notes": ["With a gap as narrow as this crystal's, r²SCAN can put the wrong valley lowest, as it does in Ge.", "Through its 4 O, Hg1 shares edges with 2 Hg, and corners with 8 Hg (Hg–O–Hg 112°). Through its 4 O and 2 Cl, Hg2 shares edges with 7 Hg, and corners with 8 Hg (Hg–O/Cl–Hg 103 to 124°). Through its 2 O and 4 Cl, Hg3 shares edges with 8 Hg, and corners with 10 Hg (Hg–O/Cl–Hg 103 to 175°).", "The relaxed crystal is itself among the listed phases, one from the Materials Project, and the Materials Project or the COD lists a sample in its space group.", "No moments survive from a start with parallel spins.", "The band gap is indirect, from a point near k = (0.49, 0, 0.38) to Γ. The least direct gap lies at Γ. Here k is in the reciprocal axes of the conventional cell.", "At its size, the gap in r²SCAN is typically 20 to 40% too narrow, by our tests, and can be under half the real one."]}, "run_times": {"relaxation_and_ground_state": ["r²SCAN single point, 2 runs (22 atoms): 15 s (32 k-points) and 29 s (24 k-points, spin-polarised) on 4 vCPUs (AMD EPYC).", "r²SCAN single point (22 atoms, 192 k-points): 17 s on 16 vCPUs (AMD EPYC).", "r²SCAN relaxation, 2 runs (22 atoms): 15 s (45 k-points, 7 steps) and 16 s (96 k-points, 2 steps) on 16 vCPUs (AMD EPYC).", "r²SCAN single point with band energies, 3 runs (22 atoms, 75 k-points): from 14 s (bands at 28 k-points) to 16 s (bands at 73 k-points) on 16 vCPUs (AMD EPYC), summing to 45 s.", "r²SCAN+SOC single point with band energies (22 atoms, 32 k-points, bands at 12 k-points): 24 s on 16 vCPUs (AMD EPYC).", "Together these used 34 vCPU-minutes."]}}